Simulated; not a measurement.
{"formula": "GeMoO2", "space_group": "P2/c", "property": "magnetic moments under pressure", "method": {"name": "r²SCAN+U (U = 2.7 eV on Mo), from cells of slightly less and more volume with the shape and atoms relaxed, at 0 K", "program": "our DFT code", "known_error": "In our tests of r²SCAN on three strongly magnetic metals, the net moment's fall with pressure was within 12% of the measured one in two of them, but three times too small in YFe₂, and in 29 crystals whose d ln m/d ln V was 1 or more, another meta-GGA found no magnetic order in half, and typically differed by a factor of two in the rest."}, "notes": ["The remaining notes are on the crystal's structure and ground state.", "In r²SCAN+U, our DFT code puts Mo₂O₃, of which our lists have no measured sample, 0.2 eV per Mo below a mixture of Mo and MoO₂, with the metal at its fitted energy. VASP, whose U acts on other orbitals, puts it 0.1 eV above. So the energy of a reaction in which trivalent Mo changes its valence is unsure by a few tenths of an eV per Mo, which can bear on the energy above the hull.", "r²SCAN+U can choose the wrong magnetic order, or give one to a crystal that really has none."], "caution": "The crystal's structure or ground state is in some doubt; see the notes after the results.", "structure": {"cell": {"a": 6.772, "b": 3.057, "c": 5.443, "beta": 106.16}, "sites": [["Ge", "2e", 0, 0.1539, 0.25], ["Mo", "2f", 0.5, 0.7225, 0.25], ["O", "4g", 0.324, 0.2206, 0.3614]], "relaxed_in": "r²SCAN+U (U = 2.7 eV on Mo)", "starting_structure": "a calculated one from the Alexandria database"}, "values": {"log_moment_slope_with_log_volume": 0.67, "hydrostatic_bulk_modulus_GPa": 93.7}, "ground_state": {"method": "r²SCAN+U", "program": "our DFT code", "energy_above_hull_meV_per_atom": 210, "magnetic_order": "antiferromagnetic"}, "notes_on_the_results": {"notes": ["With 2% less and more volume (steps of 0.02 in ln V), and the shape and atoms relaxed, in the same magnetic order, the pressure changes by +1.86 and −1.88 GPa, which is a bulk modulus of 93.7 GPa. Each 1% of volume changes a by −0.01%, b by 0.67% and c by 0.33%, and the angles too.", "The integral of the spin density's size, which is 0.69 μB per atom, changes by −1.43% when squeezed and by +1.27% when stretched, so d ln m/d ln V is 0.67.", "The remaining notes are on the crystal's structure and ground state.", "The crystal's relaxation began in space group R-3m with 4 atoms in the primitive cell, and didn't keep that symmetry.", "Against the structure on which the magnetic orders were first compared, the lowest one's relaxation strains the crystal by up to 4.9% and shifts atoms by up to 0.31 Å.", "The crystal comes out as a metal with its U, which suits insulators: a U favours moments, and an order of charges or orbitals that would open a gap can be missed.", "A U works against bonds between atoms of Mo or W, and favours moments in their place: in our tests with r²SCAN, it removed the pairs of MoO₂'s measured structure, and took the real La₂Mo₂O₇ from 9 to 67 meV per atom above the hull. Here such atoms have moments and lie near enough to bond, so those moments, the structure and any gap may be false, and the crystal may seem more stable than it is."]}, "run_times": {"this_property": ["Our DFT code, r²SCAN+U relaxation in a fixed cell, 9 runs (16 atoms, 480 k-points, spin-polarised): from 51 s (4 steps) to 90 s (6 steps) on 16 vCPUs (AMD EPYC), summing to 11 min."]}}